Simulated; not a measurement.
{"title": "CH₃* + H* → CH₄(g), at two neighbouring top atoms (Ga–CH₃ and Ga–H) on otherwise H-covered GaN(0001), strained by −1.5% in its plane", "sort": "recombinative desorption", "process": "epitaxy on GaN from the vapour, or its doping, pretreatment or contamination", "equation": "CH₃* + H* → CH₄(g)", "surface": "H-covered GaN(0001), strained by −1.5% in its plane: the face that ends in Ga. Three top atoms in four bear H, except at the reacting site. The site is two neighbouring top atoms (Ga and Ga), of which the first bears CH₃ and the second H. In the equation, * marks a group on the surface.", "series": [{"series": "recombinative desorption, as the strain changes (reaction: CH₃* + H* → CH₄(g); crystal: GaN; face: (0001); cover of the other sites: H; at two neighbouring top atoms (Ga–CH₃ and Ga–H), with one top atom in four uncovered)", "what_changes": "the strain", "here": "strained by −1.5% in its plane"}, {"series": "recombinative desorption, as the reaction changes (crystal: GaN; face: (0001); cover of the other sites: H; site: two neighbouring top atoms; strain: strained by −1.5% in its plane)", "what_changes": "the reaction", "here": "CH₃* + H* → CH₄(g), at two neighbouring top atoms (Ga–CH₃ and Ga–H), with one top atom in four uncovered"}], "method": {"slab": "The slab has 8 atomic layers, and was built, before its strain, at the bulk's r²SCAN+rVV10 lattice constants. Its lowest two layers are held, as is the underside's ending of H on three dangling bonds in four and BF₃ on the fourth. The top's reconstruction and cover were chosen, and weren't tested against others. For this record DFT relaxed all but the 45 held atoms of the slab's 129 (Ga₄₈B₃CH₂₀N₄₈F₉), in a periodic cell of 10.84 by 10.84 Å at 120° (1.02 nm²) that is 27.5 Å high.", "dft": "Plane-wave PAW DFT in our DFT code, with a cutoff of 570 eV (around which the plane waves fade out), a 2×2 mesh of k-points shifted from Γ by 0.5 and 0.5 of a step, Gaussian smearing of 0.02 eV and a dipole correction. Each gas is one molecule in a box, at the same cutoff. Structures were converged on r²SCAN+rVV10's own forces, to 0.03 eV/Å unless a doubt says otherwise, by our optimiser, in which a learned potential only chooses the next point. Each energy is then a single point with a search for lower electronic states, magnetic ones included. The values in HSE06-D3(BJ), rev-vdW-DF2 and RPBE are such single points on r²SCAN+rVV10's structures, and not those methods' own minima or saddles. RPBE has no dispersion term, so can put a state that dispersion binds, as it does a large adsorbed molecule, far too high.", "search": "Paths were searched with the potential PET-MAD (PET-MAD-S 1.6, learned from r²SCAN without spin), with D3(BJ) added. From 1 choice of reacting atoms it relaxed 97 poses with the bonds half made, tried to climb from 3 of them to saddles, and drove the bonds from 10 other starts, and found 9 paths, repeats included. One of the lowest paths was then tried in DFT. Each saddle has a negative curvature in DFT, and was followed down on both sides. A lower path, or another reaction altogether, may exist.", "zero_point_terms": "They are harmonic, from the vibrations of 12 atoms at and around the reacting bonds, with all the others held. Each is for r²SCAN+rVV10's own states, and needn't suit a method whose value is between others."}, "known_errors": ["This sort of step missed our check against measurements. Against 6 measured barriers to the desorption of H₂ from Si, Ge and diamond, and of HCl and HBr from Ge, with zero-point terms added and the lowest of our mechanisms for each, r²SCAN+rVV10 was off by 0.33 eV on average (15% of their mean size), and too high in 4. On the same structures the error was 0.34 eV (15%) in HSE06-D3(BJ), 0.43 eV (19%) in rev-vdW-DF2, 0.49 eV (21%) in RPBE. Of 8 differences over 0.3 eV between those cases, r²SCAN+rVV10 had the right sign in 8, and was off by 0.63 eV (39%) on average. Most of the references rest on desorption peaks with an assumed prefactor, and are uncertain by about 15%. The largest misses, on diamond, are each for one mechanism. ", "In 94 random steps of this kind, a second search with two to four times the tries found a path more than 0.1 eV lower, or one with no barrier, in 6, where barriers averaged 1.0 eV. Six slower ones hadn't ended, and neither search can find a mechanism that wasn't among its routes.", "On our structures, mostly of non-metals, VASP's single points repeated 133 of r²SCAN+rVV10's barriers to 0.008 eV on average (1% of their mean size), and 159 reaction energies to 0.012 eV (1%). A finer k-mesh moved such values by under 0.01 eV on average (under 1%), and by 0.17 eV at most.", "Energies are electronic ones, extrapolated to no smearing, with no zero-point, thermal or entropy terms and no spin–orbit coupling. They hold for this slab and coverage, and the slab's size wasn't varied for this case."], "reacting_bonds": {"site_and_mechanism": "the two groups join and leave", "bonds_to_form": ["C126–H125"], "bonds_to_break": ["Ga6–C126", "Ga3–H125"]}, "outcome": "One saddle was found on the path.", "values": [{"quantity": "barrier", "definition": "The energy of the saddle less that of the surface before the step.", "eV": {"r²SCAN+rVV10": 2.54, "HSE06-D3(BJ)": 2.63, "rev-vdW-DF2": 2.32, "RPBE": 2.36}, "agreement": "The slab's 3 methods with dispersion span 0.31 eV, or 12% of r²SCAN+rVV10's value.", "zero_point_term_to_add_eV": {"r²SCAN+rVV10": -0.08}}, {"quantity": "reverse barrier", "definition": "The energy of the saddle less that of the path's end.", "eV": {"r²SCAN+rVV10": 0.44, "HSE06-D3(BJ)": 0.48, "rev-vdW-DF2": 0.53, "RPBE": 0.64}, "agreement": "The slab's 3 methods with dispersion span 0.09 eV, or 20% of r²SCAN+rVV10's value.", "zero_point_term_to_add_eV": {"r²SCAN+rVV10": -0.11}}, {"quantity": "reaction energy", "definition": "The energy of the products apart less that of the surface before the step. It's negative where the step releases energy. The surface after is the lowest of 2 relaxed forms.", "eV": {"r²SCAN+rVV10": 2.11, "HSE06-D3(BJ)": 2.29, "rev-vdW-DF2": 1.94, "RPBE": 1.42}, "agreement": "The slab's 3 methods with dispersion agree on the sign, and span 0.35 eV, or 17% of r²SCAN+rVV10's value. RPBE, without dispersion, has the same sign as r²SCAN+rVV10.", "zero_point_term_to_add_eV": {"r²SCAN+rVV10": 0.01}}, {"quantity": "reaction energy before anything leaves", "definition": "The energy of the path's end less that of the surface before the step.", "eV": {"r²SCAN+rVV10": 2.1, "HSE06-D3(BJ)": 2.15, "rev-vdW-DF2": 1.8, "RPBE": 1.71}, "agreement": "The slab's 3 methods with dispersion agree on the sign, and span 0.35 eV, or 17% of r²SCAN+rVV10's value. RPBE, without dispersion, has the same sign as r²SCAN+rVV10.", "zero_point_term_to_add_eV": {"r²SCAN+rVV10": 0.04}}, {"quantity": "desorption energy of what leaves", "definition": "The energy of the products apart less that of the path's end. It includes the surface's relaxation afterwards, and no barrier to it was searched for.", "eV": {"r²SCAN+rVV10": 0.01, "HSE06-D3(BJ)": 0.13, "rev-vdW-DF2": 0.14, "RPBE": -0.3}, "agreement": "The slab's 3 methods with dispersion agree on the sign, and span 0.13 eV.", "zero_point_term_to_add_eV": {"r²SCAN+rVV10": -0.02}}], "rate_constants": {"about": "log₁₀ of rates in s⁻¹ over one saddle at one site, by harmonic transition-state theory. Each takes its method's energies, and r²SCAN+rVV10's quantum vibrations of the atoms that the zero-point terms cover, with those under 50 cm⁻¹ raised to that. The spread is that of the methods with dispersion. It isn't the whole error, since tunnelling, other paths, anharmonic motion and the other atoms' entropy are left out. None is given where a barrier is too low for the theory, or from a molecule that the method binds by under 3kT. They haven't been checked against measurements, and aren't rates of growth or etching.", "tables": [{"of": "From the surface before the step over the saddle.", "rates": [{"celsius": 700, "log10_per_second": {"r²SCAN+rVV10": 0.0, "HSE06-D3(BJ)": -0.4, "rev-vdW-DF2": 1.1, "RPBE": 1.0}, "spread_in_decades": 1.5}, {"celsius": 900, "log10_per_second": {"r²SCAN+rVV10": 2.2, "HSE06-D3(BJ)": 1.8, "rev-vdW-DF2": 3.2, "RPBE": 3.0}, "spread_in_decades": 1.4}, {"celsius": 1100, "log10_per_second": {"r²SCAN+rVV10": 3.8, "HSE06-D3(BJ)": 3.5, "rev-vdW-DF2": 4.6, "RPBE": 4.5}, "spread_in_decades": 1.1}]}]}, "states": {"about": "All of these are r²SCAN+rVV10's, unless a key names another method. An atom's number is its place in the cell, and a bonded neighbour is any atom within about 1.3 times the sum of the covalent radii, which at a saddle can be a mere contact. Energies count from the surface before the step, with any arriving gas far away. An imaginary wavenumber is from DFT's curvature along a direction that the optimiser's model gave, so its size is a lower limit. Stiff vibrations are the harmonic ones above 1300 cm⁻¹, of the atoms around the reacting bonds alone. Atoms' moments are Hirshfeld's. A slab's gap and edges are those of the whole thin slab at its k-points, surface states and underside included, so they aren't the material's own. Those points omit Γ, so they can overstate even the slab's gap, and serve only to compare states. Where a molecule has no bound empty level, its LUMO is a state of its box. The dipole is the whole cell's, and is positive where its positive end is on top.", "in_order": [{"state": "the surface before the step", "is": "a minimum", "energy_eV": 0.0, "lengths_Å": {"C126–H125": 3.24, "Ga6–C126": 1.96, "Ga3–H125": 1.55}, "stiff_vibrations_per_cm": [1444, 1450, 1992, 3030, 3104, 3136], "bonded_neighbours_Å": {"Ga3": "H125 1.55, N17 1.94, N15 1.96, N13 1.96", "Ga6": "N17 1.96, N20 1.97, N16 1.97, C126 1.96", "H125": "Ga3 1.55", "C126": "H129 1.09, H128 1.09, H127 1.09, Ga6 1.96"}, "bader_charges_e": {"Ga3": 1.49, "Ga6": 1.54, "H125": -0.37, "C126": -0.42}, "gap_eV": {"r²SCAN+rVV10": 3.19, "HSE06-D3(BJ)": 4.11}, "band_edges_from_the_vacuum_eV": {"r²SCAN+rVV10": {"highest_filled": -6.85, "lowest_empty": -3.66}, "HSE06-D3(BJ)": {"highest_filled": -7.39, "lowest_empty": -3.28}}, "dipole_e_Å": 0.78}, {"state": "the path's start", "is": "a minimum", "energy_eV": 0.0, "lengths_Å": {"C126–H125": 3.18, "Ga6–C126": 1.96, "Ga3–H125": 1.55}}, {"state": "the saddle", "is": "a saddle", "energy_eV": 2.54, "lengths_Å": {"C126–H125": 1.34, "Ga6–C126": 2.19, "Ga3–H125": 1.98}, "angles_deg": {"Ga6–C126–H125": 69, "Ga3–H125–C126": 169}, "imaginary_wavenumber_per_cm": 1021, "stiff_vibrations_per_cm": [1433, 1463, 1474, 2847, 3068, 3145], "bonded_neighbours_Å": {"Ga3": "H125 1.98, N15 2.06, N13 2.07, N17 2.07", "Ga6": "N17 1.88, N16 1.92, N20 1.93, C126 2.19", "H125": "C126 1.34, Ga3 1.98", "C126": "H127 1.09, H129 1.09, H128 1.11, H125 1.34, Ga6 2.19"}, "bader_charges_e": {"Ga3": 0.84, "Ga6": 1.64, "H125": 0.09, "C126": -0.42}, "gap_eV": {"r²SCAN+rVV10": 1.44, "HSE06-D3(BJ)": 2.02}, "dipole_e_Å": 0.95}, {"state": "the path's end", "is": "a minimum", "energy_eV": 2.1, "lengths_Å": {"C126–H125": 1.1, "Ga6–C126": 2.81, "Ga3–H125": 2.72}, "stiff_vibrations_per_cm": [1311, 1361, 1536, 1545, 2915, 3046, 3107, 3164], "bonded_neighbours_Å": {"Ga3": "N15 2.11, N13 2.12, N17 2.15", "Ga6": "N17 1.84, N16 1.88, N20 1.89", "H125": "C126 1.10", "C126": "H127 1.09, H129 1.09, H128 1.09, H125 1.10"}, "bader_charges_e": {"Ga3": 0.66, "Ga6": 1.63, "H125": 0.0, "C126": -0.08}, "gap_eV": {"r²SCAN+rVV10": 1.16, "HSE06-D3(BJ)": 1.7}, "dipole_e_Å": 0.89}, {"state": "the surface after the step", "is": "a minimum", "bonded_neighbours_Å": {"Ga3": "N17 1.95, N13 1.97, N15 1.99", "Ga6": "N17 1.95, N16 1.97, N20 1.99"}, "bader_charges_e": {"Ga3": 1.12, "Ga6": 1.12}, "moments_muB": {"cell": 0.0, "Ga3": -0.5, "Ga6": 0.5}, "gap_eV": {"r²SCAN+rVV10": 1.45, "HSE06-D3(BJ)": 1.93}, "band_edges_from_the_vacuum_eV": {"r²SCAN+rVV10": {"highest_filled": -5.32, "lowest_empty": -3.87}, "HSE06-D3(BJ)": {"highest_filled": -5.49, "lowest_empty": -3.56}}, "dipole_e_Å": 0.75}, {"state": "the leaving gas", "is": "a molecule of CH₄", "lengths_Å": {"C126–H125": 1.09}, "bonded_neighbours_Å": {"H125": "C126 1.09", "C126": "H129 1.09, H127 1.09, H125 1.09, H128 1.09"}, "bader_charges_e": {"H125": -0.01, "C126": 0.02}, "homo_lumo_gap_eV": {"r²SCAN+rVV10": 9.74, "HSE06-D3(BJ)": 10.18}}]}, "structures": {"about": "Positions in Å of the reacting groups and the atoms that hold them, with the vacuum along +z. The slab is periodic in its plane, so two bonded atoms may be printed a cell apart. The minima and saddles are r²SCAN+rVV10's.", "the path's start": "Ga3 0.91 1.59 16.58; Ga6 3.59 3.12 16.62; N13 1.78 0.00 15.81; N15 -0.89 1.54 15.80; N16 4.54 1.59 15.81; N17 1.81 3.13 15.82; N20 4.53 4.66 15.82; H125 0.86 1.55 18.13; C126 3.62 3.06 18.58; H127 3.34 2.06 18.93; H128 4.62 3.28 18.96; H129 2.92 3.77 19.01", "the saddle": "Ga3 0.96 1.60 16.82; Ga6 3.54 3.11 16.42; N13 1.76 -0.01 15.79; N15 -0.86 1.53 15.85; N16 4.53 1.58 15.82; N17 1.78 3.16 15.74; N20 4.53 4.66 15.84; H125 2.39 2.29 18.00; C126 3.42 2.88 18.60; H127 3.82 1.99 19.08; H128 4.31 3.53 18.47; H129 2.77 3.44 19.27", "the path's end": "Ga3 0.90 1.56 16.95; Ga6 3.57 3.13 16.22; N13 1.76 -0.01 15.80; N15 -0.89 1.52 15.81; N16 4.54 1.57 15.83; N17 1.77 3.15 15.80; N20 4.55 4.69 15.83; H125 2.84 2.70 18.47; C126 3.66 3.18 19.03; H127 4.19 2.41 19.58; H128 4.41 3.71 18.42; H129 3.20 3.91 19.69"}, "run_times": ["relaxations with the learned potential PET-MAD and D3(BJ) (129 atoms): 28 s on 8 vCPUs (Intel Xeon).", "search for the step's paths with the learned potential PET-MAD and D3(BJ) (129 atoms): 990 s on 16 vCPUs (Intel Xeon).", "r²SCAN+rVV10 relaxation in our DFT code, with the learned potential PET-MAD choosing the steps, 4 runs (124 to 129 atoms): 156 to 454 s each on 16 vCPUs (AMD EPYC, Intel Xeon).", "r²SCAN+rVV10 single point in our DFT code, with a search for lower electronic states, 8 runs (124 to 129 atoms): 153 to 552 s each on 16 vCPUs (AMD EPYC, Intel Xeon, Intel Xeon 6975P-C).", "r²SCAN+rVV10 search for saddles and their ends in our DFT code, with the learned potential PET-MAD choosing the steps (129 atoms): 3,743 s on 16 vCPUs (Intel Xeon).", "r²SCAN+rVV10 relaxation of a molecule in our DFT code, with the learned potential PET-MAD choosing the steps (5 atoms): 59 s on 8 vCPUs (Intel Xeon).", "r²SCAN+rVV10 single point of a molecule in our DFT code, with a search for lower electronic states (5 atoms): 66 s on 8 vCPUs (Intel Xeon).", "rev-vdW-DF2 single point of a molecule in our DFT code, with a search for lower electronic states (5 atoms): 39 s on 8 vCPUs (Intel Xeon).", "RPBE single point of a molecule in our DFT code, with a search for lower electronic states (5 atoms): 23 s on 8 vCPUs (Intel Xeon).", "HSE06-D3(BJ) single point of a molecule in our DFT code, with a search for lower electronic states (5 atoms): 26 s on 8 vCPUs (Intel Xeon).", "rev-vdW-DF2 single point in our DFT code, with a search for lower electronic states (129 atoms): 295 s on 16 vCPUs (Intel Xeon).", "RPBE single point in our DFT code, with a search for lower electronic states (129 atoms): 179 s on 16 vCPUs (Intel Xeon Platinum 8488C).", "HSE06-D3(BJ) single point in our DFT code, with a search for lower electronic states (129 atoms): 1,345 s on 16 vCPUs (Intel Xeon).", "rev-vdW-DF2 single points on 3 structures in our DFT code, with a search for lower electronic states (129 atoms): 540 s on 16 vCPUs (AMD EPYC).", "RPBE single points on 3 structures in our DFT code, with a search for lower electronic states (129 atoms): 436 s on 16 vCPUs (AMD EPYC).", "HSE06-D3(BJ) single points on 3 structures in our DFT code, with a search for lower electronic states (129 atoms): 79 s on one H100.", "r²SCAN+rVV10 force constants by finite differences in our DFT code, 4 runs (124 to 129 atoms): 1,140 to 2,119 s each on 16 vCPUs (AMD EPYC, Intel Xeon).", "r²SCAN+rVV10 force constants by finite differences in our DFT code (5 atoms): 212 s on 8 vCPUs (Intel Xeon)."]}